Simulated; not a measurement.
{"formula": "Ba4Sr4Ca5", "space_group": "I4/m", "property": "surface energy and work function", "of": {"face": "(5 1 0)", "termination": "Sr2Ca, with Ba4Ca3 at 0.33 Å beneath it as cut"}, "method": {"name": "r²SCAN on a slab", "program": "dft"}, "notes": ["The cut breaks 5.9 Ba–Sr (4.30 to 4.95 Å), 3.9 Ba–Ca (4.09 to 4.16 Å), 2.0 Ca–Ca (3.87 Å), 2.0 Sr–Ca (4.11 Å), 2.0 Sr–Sr (4.26 Å) and 1.0 Ba–Ba (4.30 Å) bonds per nm², for the two new faces together.", "The slab is bare and stoichiometric. A learned potential (PET-OMat) chose its cut and starting positions, from which r²SCAN relaxed it."], "caution": "Some of these results are doubtful; see the notes after them.", "structure": {"cell": {"a": 17.603, "c": 4.545}, "sites": [["Ba", "8h", 0.1479, 0.2329, 0], ["Sr", "8h", 0.0568, 0.633, 0], ["Ca", "2a", 0, 0, 0], ["Ca", "8h", 0.3268, 0.4587, 0]], "relaxed_in": "r²SCAN", "starting_structure": "a calculated one from the Alexandria database", "slab": {"atoms": 52, "thickness_A": 13.8, "surface_cell": {"a": 4.55, "b": 44.94, "gamma": 87.1}}}, "values": {"surface_energy_J_per_m2": null, "work_function_eV": null}, "ground_state": {"method": "r²SCAN", "program": "dft", "energy_above_hull_meV_per_atom": 17, "magnetic_order": "ferromagnetic"}, "notes_on_the_results": {"notes": ["More than 3.5 Å below the face, neighbouring atoms move 0.9 Å against each other as the slab relaxes, so it may no longer be a piece of this crystal. So its figures are unreliable, and none is given as a value.", "The remaining notes are on the crystal's structure and ground state.", "The crystal's relaxation moved far from the starting structure.", "DFT often gives a metal weak moments that the real one lacks, so this one's may not be real."], "on_the_method": {"known_error": "None applies, since it gives no value."}}, "run_times": {"this_property": ["The learned potential PET-OMat, first guess at the structure, which DFT may not use (13 atoms): 9 s on 4 vCPUs (AMD EPYC).", "The learned potential PET-OMat, screening and relaxations of candidate slabs, 4 runs (at most 96 atoms): from 27 s (1 face) to 3.7 min (15 faces) on 16 vCPUs (AMD EPYC), summing to 5.5 min.", "r²SCAN relaxation in a fixed cell, 3 runs (52 atoms, spin-polarised, cell with vacuum): from 20 min (9 k-points, 7 steps) to 62 min (8 k-points, 18 steps) on 16 vCPUs (AMD EPYC), summing to 1.8 h.", "r²SCAN relaxation in a fixed cell (65 atoms, 9 k-points, spin-polarised, cell with vacuum, 8 steps): 21 min on 32 vCPUs (AMD EPYC).", "r²SCAN single point, 7 runs (spin-polarised): from 6.9 min (13 atoms, 400 k-points) to 48 min (52 atoms, 20 k-points, cell with vacuum) on 16 vCPUs, summing to 2.5 h.", "Together these used 82 vCPU-hours.", "These runs were for 4 cuts of its faces together."]}}